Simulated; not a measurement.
{"formula": "C16H12Cl4N2", "space_group": "P2_1/c", "property": "band gap", "method": {"name": "HSE06, without phonons or spin–orbit coupling, but for the values that name the coupling", "program": "dft", "known_error": ""}, "notes": ["Coordinates of k are in the reciprocal axes of the conventional cell."], "structure": {"cell": {"a": 13.637, "b": 3.852, "c": 14.727, "beta": 99.1}, "sites": [["C", "4e", 0.0788, 0.1627, 0.3621], ["C", "4e", 0.1002, 0.1897, 0.4648], ["C", "4e", 0.1931, 0.1443, 0.0076], ["C", "4e", 0.2054, 0.0429, 0.0999], ["C", "4e", 0.2707, 0.0832, 0.958], ["C", "4e", 0.2923, 0.6141, 0.6408], ["C", "4e", 0.3579, 0.5751, 0.4989], ["C", "4e", 0.3695, 0.6751, 0.5906], ["H", "4e", 0.0052, 0.055, 0.3405], ["H", "4e", 0.084, 0.0817, 0.8311], ["H", "4e", 0.134, -0.0018, 0.3367], ["H", "4e", 0.1456, 0.0855, 0.139], ["H", "4e", 0.2645, 0.1669, 0.8871], ["H", "4e", 0.4178, 0.6213, 0.4601], ["N", "4e", 0.0429, 0.0775, 0.5207], ["Cl", "4e", 0.3034, 0.7394, 0.7547], ["Cl", "4e", 0.4783, 0.8677, 0.6411]], "relaxed_in": "r²SCAN+rVV10", "starting_structure": "a measured one from the Crystallography Open Database"}, "values": {"band_gap_eV": 3.0, "gap_type": "indirect", "valence_top_at": "zone-boundary point k = (0.5, 0.5, −0.5)", "conduction_bottom_at": "zone-boundary point k = (0.5, 0, 0)", "least_direct_gap_eV": 3.11, "least_direct_gap_at": "zone-boundary point k = (0, 0.5, 0)", "band_gap_with_spin_orbit_eV": 3.0}, "ground_state": {"method": "r²SCAN+rVV10", "program": "dft", "energy_above_hull_meV_per_atom": 313, "band_gap_eV": 2.33, "magnetic_order": "none"}, "notes_on_the_results": {"notes": ["Spin–orbit coupling doesn't change the gap in r²SCAN on this structure, and so is taken not to change HSE06's.", "The remaining notes are on the crystal's structure and ground state.", "Its volume ends 6% smaller than in the measured structure from which it began. The calculation leaves out thermal and zero-point expansion."]}, "run_times": {"this_property": ["HSE06 single point with band energies (68 atoms, 18 k-points, bands at 7 k-points): 48 s on 32 vCPUs (Intel Xeon).", "r²SCAN single point, 2 runs (68 atoms): 15 s (18 k-points) and 32 s (60 k-points) on 16 vCPUs (Intel Xeon).", "r²SCAN single point with band energies, 2 runs (68 atoms, 18 k-points): 38 s (bands at 37 k-points) and 51 s (bands at 41 k-points) on 16 vCPUs (Intel Xeon).", "r²SCAN+SOC single point with band energies (68 atoms, 18 k-points, with a search for the band edges over many further k-points): 43 s on 16 vCPUs (Intel Xeon).", "Together these used 73 vCPU-minutes.", "Of these, the runs added for a study of the band edges with spin–orbit coupling (methods run: r²SCAN, r²SCAN+SOC) used 48 vCPU-minutes.", "A calculation may also rest on runs that weren't added for it."]}}